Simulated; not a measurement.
{"formula": "C2H18N18", "space_group": "P-1", "property": "refractive index and optical absorption", "method": {"name": "r²SCAN+rVV10 by independent particles, moved to HSE06's gap, without excitons, local fields, phonons or spin–orbit coupling", "program": "dft", "known_error": "In our tests on three crystals of molecules or rare-gas atoms the refractive index was 6 to 9% too high, partly because their relaxed cells are denser than the measured ones."}, "notes": ["Local fields, which are strong in a molecule or a molecular ion, would lower the index most along its bonds, and can halve the birefringence.", "The onsets rest on HSE06's gap, which is too narrow in such crystals, and leave out excitons, which lower a real edge and so take back much of that error, or reverse it. In our two tests, that gap lay 0.3 and 0.4 eV above the measured edge of absorption.", "Coordinates of k are in the reciprocal axes of the conventional cell.", "The remaining notes are on the crystal's structure and ground state.", "In a crystal of molecules, the gap in r²SCAN+rVV10 was typically 35 to 45% narrower than by G₀W₀ in our tests."], "caution": "The crystal's structure or ground state is in some doubt; see the notes after the results.", "values": {"refractive_index_at_long_wavelengths": 1.74, "electronic_permittivity": 3.05, "refractive_index_at_589_nm": 1.8, "refractive_index_at_589_nm_by_polarisation": {"at 44° from a": 1.55, "at 45° from b": 1.73, "at 46° from a": 2.12}, "birefringence_at_long_wavelengths": 0.446, "birefringence_at_589_nm": 0.568, "abbe_number": 14, "onset_of_direct_absorption_at_1_per_μm_eV": 3.42, "onset_above_band_gap_eV": 0.05, "onset_of_direct_absorption_at_10_per_μm_eV": 3.66, "direct_absorption_at_589_nm_per_μm": 0, "efficiency_of_an_ideal_solar_cell_0.5_μm_thick_by_direct_absorption_percent": 1.6}, "structure": {"cell": {"a": 4.477, "b": 8.404, "c": 9.209, "alpha": 108.27, "beta": 94.35, "gamma": 104.18}, "sites": [["C", "2i", 0.2381, 0.0536, 0.3868], ["H", "2i", 0.0482, 0.4816, 0.34], ["H", "2i", 0.1125, 0.6847, 0.3414], ["H", "2i", 0.1565, 0.6183, 0.9407], ["H", "2i", 0.2495, 0.8136, 0.0769], ["H", "2i", 0.2422, 0.1539, 0.0006], ["H", "2i", 0.4411, 0.6273, 0.1598], ["H", "2i", 0.4182, 0.4333, 0.1911], ["H", "2i", 0.4298, 0.3671, 0.6565], ["H", "2i", 0.4751, 0.8441, 0.8719], ["N", "2i", 0.0246, 0.2454, 0.3663], ["N", "2i", 0.0413, 0.9805, 0.251], ["N", "2i", 0.0881, 0.8965, 0.7591], ["N", "2i", 0.0957, 0.5598, 0.2739], ["N", "2i", 0.2306, 0.218, 0.4597], ["N", "2i", 0.3365, 0.7147, 0.0182], ["N", "2i", 0.4081, 0.564, 0.2426], ["N", "2i", 0.4086, 0.9581, 0.4361], ["N", "2i", 0.4427, 0.23, 0.0745]], "relaxed_in": "r²SCAN+rVV10", "starting_structure": "a measured one from the Crystallography Open Database"}, "ground_state": {"method": "r²SCAN+rVV10", "program": "dft", "energy_above_hull_meV_per_atom": 263, "magnetic_order": "none"}, "notes_on_the_results": {"notes": ["Every transition is moved up by 1.15 eV, which makes the least direct gap 3.39 eV, as in HSE06. The band gap in HSE06 is 3.37 eV, and without phonons nothing is absorbed between the two.", "The transition across r²SCAN+rVV10's least direct gap, at the zone-boundary point k = (0.5, −0.5, 0), is forbidden or nearly so: its Kane energy 2|p|²/m is under 0.01 eV. The first transition at that point whose mean Kane energy is 1 eV or more lies 0.46 eV higher.", "Some polarisation reaches 1 per μm at 3.40 eV, and at 3.51 eV all of them do, a spread of 0.10 eV. The first polarisation lies at 32° from c and the last at 51° from a, 83° apart.", "Up to 10 eV, the mean ε₂, smoothed by 0.1 eV, has 5 peaks, of which the lowest in energy and the most prominent are 5.4 at 3.9 eV, 1.4 at 6.6 eV, 2.3 at 8.2 eV and 1.8 at 9.6 eV.", "The mean indices, the absorption, its onsets and the efficiency are from n and k averaged over the three principal polarisations, whose permittivities are the eigenvalues of the complex tensor. The electronic permittivity is the mean of those eigenvalues in the static limit, and so needn't be the mean index squared.", "The remaining notes are on the crystal's structure and ground state.", "Its volume ends 6% smaller than in the measured structure from which it began. The calculation leaves out thermal and zero-point expansion.", "Learned potentials relaxed some other structures of this formula and put them higher, and DFT didn't calculate them, so one may still be lower."]}, "run_times": {"this_property": ["HSE06 single point with band energies (38 atoms, 40 k-points, bands at 7 k-points): 28 s on 16 vCPUs (AMD EPYC).", "r²SCAN+rVV10 single point with independent-particle optics (38 atoms, 72 k-points, 36-point k-mesh for the optics, 141 bands, k·p interpolation between the k-points): 26 s on 16 vCPUs (AMD EPYC).", "r²SCAN+rVV10 single point with independent-particle optics (38 atoms, 72 k-points, 1 k-point for the optics, 48 empty bands): 18 s on 16 vCPUs (Intel Xeon).", "Together these used 19 vCPU-minutes."]}}